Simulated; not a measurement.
{"formula": "HgIn2Te4", "space_group": "I-4", "property": "an insulator's quasiparticle gap, with spin–orbit coupling", "method": {"name": "G₀W₀ with spin–orbit coupling, starting from the crystal as relaxed in r²SCAN+rVV10", "program": "dft", "run_in": "G₀W₀ with spin–orbit coupling", "as_run": ["G₀W₀ from r²SCAN, by the DFT code, on the structure that r²SCAN+rVV10 relaxed in the DFT code, with the screening's full dependence on frequency and without phonons. Each band edge is then moved as spin–orbit coupling moves it in r²SCAN."], "by_quantity": ["band gap, least direct gap: G₀W₀ from r²SCAN, plus r²SCAN's shift by spin–orbit coupling"], "in_general": "One step of many-body perturbation theory corrects the band edges, usually r²SCAN's. With elements beyond Ni, each then moves as spin–orbit coupling moves it in r²SCAN. Excitons and phonons are left out. On 23 heavy-atom crystals it missed measured gaps by 0.2 eV on average and 0.9 at worst, mostly too wide. Beyond those, CsF's was 0.8 too narrow. Copper's filled d levels make gaps about 1 eV too narrow, probably partly because our basis is incomplete. The DFT code calculates the quasiparticle levels, and r²SCAN's with and without the coupling. Our own scripts extrapolate the first in plane waves and k-points, interpolate them onto the crystal's denser bands, and add the coupling's effect.", "caveats": ["No parameter was fitted to measurement, but r²SCAN is G₀W₀'s usual start here because it came nearest to measured gaps in tests, which may have included this crystal.", "Two orderings of Hg and In have been reported. This is the one in I-4, and the one in I-42m is calculated apart."]}, "notes": ["G₀W₀ from r²SCAN, by the DFT code, on the structure that r²SCAN+rVV10 relaxed in the DFT code, with the screening's full dependence on frequency and without phonons. Each band edge is then moved as spin–orbit coupling moves it in r²SCAN."], "values": {"band_gap_by_G₀W₀_plus_r²SCAN's_shift_by_spin–orbit_coupling_in_eV": 1.18, "least_direct_gap_by_G₀W₀_plus_r²SCAN's_shift_by_spin–orbit_coupling_in_eV": 1.18, "excess_of_the_least_direct_gap_over_the_band_gap_by_G₀W₀_plus_r²SCAN's_shift_by_spin–orbit_coupling_in_eV": 0}, "structure": {"cell": {"a": 6.284, "c": 12.457}, "sites": [["Hg", "2a", 0, 0, 0], ["In", "2b", 0, 0, 0.5], ["In", "2c", 0, 0.5, 0.25], ["Te", "8g", 0.2221, 0.2732, 0.6383]], "relaxed_in": "r²SCAN+rVV10", "starting_structure": "a measured one from the Crystallography Open Database"}, "notes_on_the_results": {"notes": ["Band gap in G₀W₀, with spin–orbit coupling: 1.18 eV, direct, at Γ. Without the coupling the band gap is 1.45 eV. The steps and the error that follow are of that gap.", "In r²SCAN without rVV10, G₀W₀'s two edge states lie 0.99 eV apart. With bare exact exchange in place of r²SCAN's exchange and correlation they would lie 5.7 eV apart, so screening takes back 4.3 eV. The quasiparticles' weights Z are 0.76 at the top and 0.78 at the bottom.", "Convergence: 64 k-points, with the screening and the empty bands cut off at 100 eV, give an unconverged 1.40 eV. Extrapolating the mesh, from 32 and 64 points, changes that by +0.03 eV. Extrapolating the basis, by runs with harder PAW files and cutoffs of up to 260 eV on a coarser mesh, and by a remainder that is fitted to higher cutoffs in small cells, changes it by +0.02 eV. The numerical error is about ±0.06 eV, mostly from the basis."], "on_the_method": {"caveats": ["The numerical error is about ±0.06 eV, mostly from the basis."], "uncertainty_of_the_calculation": {"band gap": "0.06 eV"}}}, "run_times": {"this_calculation": ["G₀W₀@r²SCAN quasiparticle energies with their ground state, 3 runs (7 atoms): from 22 s (32 k-points, 614 bands, 100 eV screening cutoff) to 35 s (4 k-points, 2,405 bands, 260 eV screening cutoff) on 16 vCPUs, summing to 91 s.", "G₀W₀@r²SCAN quasiparticle energies with their ground state, 3 runs (7 atoms, 4 k-points): from 22 s (614 bands, 100 eV screening cutoff) to 69 s (1,247 bands, 165 eV screening cutoff) on 4 vCPUs (AMD EPYC), summing to 2.1 min.", "r²SCAN+rVV10 single point with band energies (7 atoms, 5×5×5 k-mesh, bands at 9 k-points): 22 s on 4 vCPUs (AMD EPYC).", "r²SCAN single point, 2 runs (7 atoms): 13 s (36 k-points) and 23 s (144 k-points) on 4 vCPUs (AMD EPYC).", "r²SCAN single point with band energies, 2 runs (7 atoms, 5×5×5 k-mesh): 10 s (bands at 3 k-points) and 47 s (bands at 80 k-points) on 4 vCPUs (AMD EPYC).", "r²SCAN+SOC single point with band energies (7 atoms, 75 k-points, with a search for the band edges over many further k-points): 21 s on 16 vCPUs (AMD EPYC).", "Together these used 46 vCPU-minutes."]}}